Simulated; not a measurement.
{"formula": "Ni(VO)2(PO4)2·4H2O", "space_group": "I4/m", "property": "vacancy", "of": {"defect": "P vacancy", "charge": 0}, "method": {"name": "r²SCAN+U (U = 2.4 eV on Ni and 1 eV on V) supercell, relaxed in a fixed cell", "program": "dft", "known_error": ""}, "notes": ["It is in a ferromagnetic supercell of 135 atoms that repeats every 11.9 Å.", "In the compound the chemical potential of P is at most its element's, and wherever it is lower, the vacancy costs less by as much.", "This functional tends to spread holes that may really be localised, with a distortion and a deep level, and no starting structure was made to localise a single one.", "Only the neutral defect was calculated, though in a crystal with a gap a charged one may cost less.", "The remaining notes are on the crystal's structure and ground state.", "In our tests on oxides, the gap in r²SCAN with a U missed measured ones by 0.5 eV on average, and was about as often too wide as too narrow.", "r²SCAN+U can choose the wrong magnetic order, or give one to a crystal that really has none."], "caution": "The crystal's structure or ground state is in some doubt; see the notes after the results.", "structure": {"cell": {"a": 6.242, "c": 13.286}, "sites": [["Ni", "2a", 0, 0, 0], ["V", "4e", 0, 0, 0.2758], ["H", "16i", 0.1505, 0.3177, 0.4405], ["P", "4d", 0, 0.5, 0.25], ["O", "4e", 0, 0, 0.1551], ["O", "8h", 0.2005, 0.7407, 0], ["O", "16i", 0.0257, 0.3026, 0.3184]], "relaxed_in": "r²SCAN+U (U = 2.4 eV on Ni and 1 eV on V)", "starting_structure": "a calculated one from the Materials Project"}, "values": {"formation_energy_with_its_atom_put_in_its_element_eV": 8.41, "the_same_with_no_atom_moved_eV": 14.36, "element_as": "black P (space group Cmce; measured enthalpies usually start from red P or else from white P, which lies higher)", "change_of_net_moment_muB": -5.0}, "ground_state": {"method": "r²SCAN+U", "program": "dft", "energy_above_hull_meV_per_atom": 0, "magnetic_order": "ferromagnetic", "kind_of_order_is_decided_in_this_method": false}, "notes_on_the_results": {"notes": ["Relaxing moves the nearest atoms: 4 O by 0.32 Å outwards.", "The crystal's gap in r²SCAN+U is 2.19 eV, and the vacancy leaves 1.0 holes in the valence band or near it. Further empty levels lie down to about 0.1 eV under the conduction band. Electrons or holes crowd the band of so small a cell, and an estimate of that, 0.04 eV, has been taken off the energy.", "No start put an electron or a hole on a chosen atom, so a lower state in which one is trapped may have been missed. This cell has ended with little or no gap above its highest filled level, which makes that likelier.", "A learned potential (PET-OMat) gave DFT its first guess, and found no other low minimum by pushing the atoms around this vacancy. From the undistorted crystal, DFT reached the same energy. Five further starting structures for DFT had a new bond or two between the vacancy's anions, or one anion moved into the empty site. Those gave no clearly lower form. Also relaxed: the same site from a starting structure with bonded anions, 1.64 eV higher (its largest move is O's 0.80 Å and its shortest new contact is O–O at 1.33 Å); the same site from a starting structure with bonded anions, 2.97 eV higher (its largest move is O's 0.63 Å and its shortest new contact is O–O at 1.31 Å); the same site from a starting structure with an anion in the empty site, 3.38 eV higher (its largest move is O's 1.92 Å and its shortest new contact is O–O at 1.42 Å); the same site from a starting structure with bonded anions, 4.26 eV higher; the same site from a starting structure with bonded anions, 7.25 eV higher.", "The remaining notes are on the crystal's structure and ground state.", "The magnetic order is undecided, since the lowest states are too close to rank with confidence.", "The gap depends on the order: in r²SCAN+U and on the same k-points, another state, with opposed spins and no net moment, has a gap that is 0.20 eV wider."]}, "run_times": {"this_property": ["The learned potential PET-OMat, relaxations of a supercell with a vacancy (134 atoms, 1 defect position): 4.0 min on 16 vCPUs (AMD EPYC).", "r²SCAN+U relaxation in a fixed cell, 8 runs (4 k-points, spin-polarised): from 54 s (135 atoms, 6 steps) to 13 min (134 atoms, 24 steps) on 16 vCPUs (Intel Xeon), summing to 26 min.", "r²SCAN+U single point, 5 runs (spin-polarised): from 11 s (27 atoms, 80 k-points) to 2.3 min (134 atoms, 4 k-points) on 16 vCPUs (Intel Xeon), summing to 5.3 min.", "r²SCAN+U single point (27 atoms, 20 k-points, spin-polarised): 6 s on 4 vCPUs (AMD EPYC).", "Together these used 9.4 vCPU-hours.", "Its runs, timed or not, include those on the perfect crystal, but not any shared ones behind its element's energy."]}}